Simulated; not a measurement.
{"material": "P2₁/m TaS₃(10-1) on Fm-3m TiN(100)", "family": "joints between two conductors", "design": {"substrate": "TiN", "film": "TaS3", "fit": 1}, "method": "One abrupt interface between two stoichiometric slabs in vacuum, at 0 K, with the film strained to the substrate. Indices are on the axes of each space group's standard setting. Each crystal was relaxed beforehand in r²SCAN+rVV10 in VASP. The learned potential PET-MAD ranked its faces and endings, and with D3 chose the arrangement, and but for magnetic metals and some other magnets set the film's thinning and inner displacements and each slab's far face, which DFT holds as they are. r²SCAN+rVV10 in our DFT code (PAW, 480 eV, dipole correction) relaxed up to 6 Å on each side of the interface, and the same atoms of each slab alone, for up to three pairs of endings. The values are those of the pair with the highest work of separation less the cost of its two cuts, which is the potential's less what the bare slabs gain in DFT.", "check_against_measurements": {"summary": "The works were compared with published values for 30 pairs. The 6 pairs of solid elements, whose values rest on estimated surface energies, were 0.27 J/m² off (root mean square), but the 24 of a metal on a carbide, nitride or boride, mostly measured as liquid drops and then raised by 28% (the median by which the solid metals' calculated surface energies exceed their liquids' measured surface tensions), were 1.3 J/m² too high on average, and their differences hardly beat predicting none (1.15 against 1.26 J/m²). The work functions of 41 faces, nearly all of elements, were 0.31 eV off, and 0.11 eV too low on average. Works between other compounds, and the distance, are unchecked. About a fifth of the library was added after this comparison: most of its magnets, ordered alloys and semimetals, every crystal of over 24 atoms, and those with Pr, Nd or a noble gas.", "properties": {"work of separation": {"bar": "missed, with an error in a change of 1.18 J/m², against a bar of 0.45 and 1.44 for predicting no change", "least_change_taken_as_resolved": "1.45 J/m²"}, "contact potential": {"bar": "missed, with an error in a change of 0.41 eV, against a bar of 0.30 and 0.82 for predicting no change", "least_change_taken_as_resolved": "0.45 eV"}}}, "warnings": ["Nothing tests how far the two crystals would react in time, or whether this interface could be grown. Other faces, endings or oxygen contents can give very different values."], "substrate": {"formula": "TiN", "space_group": "Fm-3m", "lattice_lengths_A": [4.233, 4.233, 4.233], "face": "(100)", "cells_in_the_ending": 1, "outer_planes_before_relaxing": "TiN, TiN at 2.1 Å", "on_the_relaxed_bare_face": "each element's outermost atom lies at a depth of 0.0 Å for N and 0.2 Å for Ti", "bare_work_function_eV": 2.85}, "film": {"formula": "TaS3", "space_group": "P2_1/m", "lattice_lengths_A": [9.538, 3.348, 14.719], "face": "(10-1)", "cells_in_the_ending": 1, "outer_planes_before_relaxing": "S, S₃ at 0.7 Å, S at 1.0 Å, S at 1.4 Å", "on_the_relaxed_bare_face": "each element's outermost atom lies at a depth of 0.0 Å for S and 1.9 Å for Ta", "note": "The lattice lengths are the unstrained crystal's, and the bare levels the strained film's.", "bare_work_function_eV": 4.91}, "fit": "2 cells of TaS₃(10-1) on 11 of TiN(100), with [010] along [01-3], in 98.5 Å² and 228 atoms; the film is strained by +1.6% and −3.1% in the plane and +0.7% along its normal", "values": {"work_of_separation_J_per_m2": 0.81, "shortest_distance_across_A": 2.48, "contact_potential_eV": 2.06}, "standard_errors": {}, "definitions": {"work_of_separation_J_per_m2": "The energy to part the interface into two relaxed slabs, with the film still strained.", "shortest_distance_across_A": "The shortest distance between an atom of the substrate and one of the film.", "contact_potential_eV": "The film's work function less the substrate's, on the bare faces that join."}, "search": ["the learned potential PET-MAD, with D3's dispersion, relaxed 32 placings, and has a work of separation of 0.88 J/m² for this one", "TiN ends, before relaxing and in one cell of its face, in TiN, TiN at 2.1 Å", "TaS₃ ends, before relaxing and in one cell of its face, in S, S₃ at 0.7 Å, S at 1.0 Å, S at 1.4 Å"], "other_endings": [], "bonding": "shortest distance across 2.48 Å (S–Ti, the film's atom first); contacts within 1.17 times their covalent radii and 0.7 Å of both atoms' shortest: S–Ti 5.1 per nm² at 2.48–3.05 Å", "structure": {"cell_A": [[2.993, 5.986, 0.0], [-11.972, 8.979, 0.0], [0.0, 0.0, 43.2]], "symbols": "Ti N Ti N Ti N Ti N Ti N Ti N Ti N Ti N Ti N Ti N Ti N Ti N Ti N Ti N Ti N Ti N Ti N Ti N Ti N Ti N Ti N Ti N Ti N Ti N Ti N Ti N Ti N Ti N Ti N Ti N Ti N Ti N Ti N Ti N Ti N Ti N Ti N Ti N Ti N Ti N Ti N Ti N Ti N Ti N Ti N Ti N Ti N Ti N Ti N Ti N Ti N Ti N Ti N Ti N Ti N Ti N Ti N Ti N Ti N Ti N Ti N Ti N Ti N Ti N Ti N Ti N S S S S S S Ta Ta Ta S S S S S S Ta Ta Ta S S S S S S S S S S S S Ta Ta Ta S S S S S S Ta Ta Ta S S S S S S S S S S S S Ta Ta Ta S S S S S S Ta Ta Ta S S S S S S S S S S S S Ta Ta Ta S S S S S S Ta Ta Ta S S S S S S", "substrate_atoms": 132, "positions_from_the_learned_potential_A": [[-7.48, 10.47, 7.15], [-8.98, 8.98, 6.96], [-8.98, 8.98, 9.15], [-7.48, 10.47, 9.13], [-7.48, 10.47, 11.23], [-8.98, 8.98, 11.26], [-8.98, 8.98, 13.38], [-7.48, 10.48, 13.32], [-7.49, 10.48, 15.44], [-8.98, 8.98, 15.45], [-8.95, 8.98, 17.49], [-7.48, 10.47, 17.52], [-7.48, 13.47, 7.15], [-8.98, 11.97, 6.96], [-8.98, 11.97, 9.15], [-7.48, 13.47, 9.13], [-7.48, 13.47, 11.23], [-8.98, 11.97, 11.26], [-8.98, 11.98, 13.38], [-7.48, 13.47, 13.33], [-7.48, 13.48, 15.46], [-8.98, 11.98, 15.48], [-9.01, 11.98, 17.49], [-7.49, 13.48, 17.57], [-4.49, 7.48, 7.15], [-5.98, 5.99, 6.96], [-5.99, 5.98, 9.15], [-4.49, 7.48, 9.13], [-4.49, 7.48, 11.23], [-5.99, 5.98, 11.26], [-5.99, 5.98, 13.39], [-4.49, 7.48, 13.34], [-4.48, 7.47, 15.46], [-5.98, 5.98, 15.48], [-5.98, 5.98, 17.49], [-4.49, 7.47, 17.62], [-4.49, 10.47, 7.15], [-5.98, 8.98, 6.96], [-5.99, 8.98, 9.15], [-4.49, 10.47, 9.13], [-4.49, 10.47, 11.23], [-5.99, 8.98, 11.26], [-5.99, 8.98, 13.38], [-4.49, 10.47, 13.33], [-4.49, 10.48, 15.46], [-5.98, 8.97, 15.47], [-5.98, 8.96, 17.46], [-4.49, 10.47, 17.62], [-7.48, 7.48, 7.15], [-5.98, 11.97, 6.96], [-5.99, 11.97, 9.15], [-7.48, 7.48, 9.13], [-7.48, 7.48, 11.23], [-5.99, 11.97, 11.26], [-5.99, 11.97, 13.37], [-7.48, 7.48, 13.33], [-7.5, 7.47, 15.45], [-5.99, 11.97, 15.44], [-6.0, 11.96, 17.48], [-7.46, 7.47, 17.59], [-1.5, 4.49, 7.15], [-2.99, 2.99, 6.96], [-3.0, 2.99, 9.15], [-1.5, 4.49, 9.13], [-1.5, 4.49, 11.23], [-2.99, 2.99, 11.26], [-2.99, 2.99, 13.39], [-1.5, 4.49, 13.33], [-1.49, 4.5, 15.46], [-2.99, 2.99, 15.48], [-3.0, 2.98, 17.47], [-1.51, 4.5, 17.56], [-1.5, 7.48, 7.15], [-2.99, 5.99, 6.96], [-3.0, 5.98, 9.15], [-1.5, 7.48, 9.13], [-1.5, 7.48, 11.23], [-2.99, 5.98, 11.26], [-2.99, 5.99, 13.39], [-1.5, 7.48, 13.34], [-1.51, 7.47, 15.46], [-3.0, 5.97, 15.48], [-2.99, 5.96, 17.5], [-1.5, 7.47, 17.6], [-4.49, 4.49, 7.15], [-2.99, 8.98, 6.96], [-3.0, 8.98, 9.15], [-4.49, 4.49, 9.13], [-4.49, 4.49, 11.23], [-2.99, 8.98, 11.26], [-2.99, 8.98, 13.39], [-4.49, 4.49, 13.34], [-4.5, 4.48, 15.46], [-3.0, 8.97, 15.49], [-3.01, 8.97, 17.52], [-4.5, 4.47, 17.61], [-10.48, 10.47, 7.15], [-11.97, 8.98, 6.96], [2.99, 5.98, 9.15], [-10.48, 10.47, 9.13], [-10.48, 10.47, 11.23], [-8.98, 14.96, 11.26], [-0.0, 0.01, 13.39], [-10.48, 10.48, 13.34], [-10.49, 10.48, 15.47], [-11.97, 8.98, 15.5], [-11.95, 8.98, 17.55], [-10.47, 10.48, 17.6], [1.5, 4.49, 7.15], [0.0, 2.99, 6.96], [-0.0, 2.99, 9.15], [1.5, 4.49, 9.13], [1.49, 4.49, 11.23], [-0.0, 2.99, 11.26], [-0.0, 3.0, 13.39], [1.5, 4.49, 13.34], [1.5, 4.5, 15.47], [0.01, 3.0, 15.5], [-0.01, 3.03, 17.56], [1.5, 4.51, 17.61], [-1.5, 1.49, 7.15], [0.0, 5.99, 6.96], [-0.0, 5.98, 9.15], [-1.5, 1.49, 9.13], [-1.5, 1.5, 11.23], [-0.0, 5.98, 11.26], [0.0, 5.99, 13.39], [-1.5, 1.5, 13.34], [-1.48, 1.5, 15.47], [0.01, 5.99, 15.49], [0.02, 6.0, 17.51], [-1.48, 1.52, 17.58], [0.81, 3.42, 36.24], [-5.53, 11.61, 35.49], [-6.03, 4.56, 35.49], [-9.56, 9.8, 35.39], [-4.12, 3.66, 35.24], [-0.6, 4.08, 34.87], [0.28, 1.79, 34.37], [-7.46, 10.67, 34.24], [-4.47, 5.67, 33.82], [-6.71, 6.67, 33.07], [-9.81, 11.7, 33.05], [-2.38, 4.72, 32.7], [-8.18, 9.18, 32.36], [-0.77, 2.23, 32.02], [-5.34, 4.23, 31.98], [-4.58, 11.21, 31.23], [-3.1, 3.24, 30.82], [1.12, 3.17, 30.71], [-9.97, 9.86, 30.22], [-7.92, 7.24, 29.82], [-1.0, 4.13, 29.65], [-6.02, 6.35, 29.57], [-3.54, 5.28, 29.55], [0.6, 1.57, 28.85], [-8.22, 11.02, 27.19], [-5.57, 4.31, 26.5], [-3.11, 3.27, 26.46], [-5.12, 11.45, 26.39], [-1.19, 2.36, 26.23], [-9.63, 11.71, 25.83], [-8.75, 9.42, 25.34], [-6.0, 6.35, 25.23], [-1.54, 4.37, 24.81], [-3.75, 5.39, 24.04], [-6.85, 10.35, 24.04], [0.54, 3.37, 23.66], [-3.7, 10.84, 23.35], [-9.75, 9.82, 22.96], [-2.39, 2.94, 22.95], [-4.61, 3.95, 22.2], [-0.13, 1.87, 21.78], [-7.79, 10.9, 21.73], [-5.33, 11.4, 21.38], [-4.99, 5.97, 20.76], [-9.93, 11.79, 20.64], [-3.09, 5.13, 20.46], [-0.56, 3.87, 20.42], [-8.63, 9.2, 20.04], [2.31, 6.42, 36.24], [-7.03, 8.62, 35.49], [-4.54, 7.55, 35.49], [-8.07, 12.79, 35.39], [-2.63, 6.65, 35.24], [0.9, 7.07, 34.87], [1.77, 4.79, 34.37], [-8.96, 7.68, 34.24], [-2.98, 8.67, 33.82], [-5.21, 9.67, 33.07], [-11.31, 8.71, 33.05], [-0.89, 7.72, 32.7], [-6.68, 12.17, 32.36], [0.73, 5.23, 32.02], [-3.85, 7.23, 31.98], [-6.08, 8.22, 31.23], [-1.61, 6.24, 30.82], [2.62, 6.16, 30.71], [-8.47, 12.85, 30.22], [-6.43, 10.23, 29.82], [0.5, 7.12, 29.65], [-4.52, 9.34, 29.57], [-2.04, 8.27, 29.55], [2.1, 4.56, 28.85], [-9.72, 8.03, 27.19], [-4.07, 7.31, 26.5], [-1.61, 6.26, 26.46], [-6.61, 8.46, 26.39], [0.3, 5.35, 26.23], [-11.12, 8.71, 25.83], [-7.25, 12.41, 25.34], [-4.51, 9.35, 25.23], [-0.04, 7.36, 24.81], [-2.25, 8.38, 24.04], [-8.33, 7.35, 24.04], [2.04, 6.4, 23.66], [-5.21, 7.88, 23.31], [-8.35, 12.86, 23.07], [-0.92, 5.9, 22.96], [-3.12, 6.95, 22.19], [1.31, 4.88, 21.81], [-9.44, 7.62, 21.76], [-7.03, 8.51, 21.15], [-3.4, 8.95, 20.63], [-11.55, 8.69, 20.6], [-1.46, 8.04, 20.62], [0.87, 6.92, 20.53], [-6.64, 12.05, 19.89]], "relaxed_positions_A": [[-7.48, 10.47, 7.15], [-8.98, 8.98, 6.96], [-8.98, 8.98, 9.15], [-7.48, 10.47, 9.13], [-7.48, 10.47, 11.23], [-8.98, 8.98, 11.26], [-8.98, 8.98, 13.37], [-7.49, 10.48, 13.32], [-7.49, 10.48, 15.43], [-8.98, 8.98, 15.45], [-8.94, 8.98, 17.49], [-7.48, 10.47, 17.49], [-7.48, 13.47, 7.15], [-8.98, 11.97, 6.96], [-8.98, 11.97, 9.15], [-7.48, 13.47, 9.13], [-7.48, 13.47, 11.23], [-8.98, 11.97, 11.26], [-8.99, 11.98, 13.38], [-7.49, 13.47, 13.33], [-7.48, 13.48, 15.45], [-8.99, 11.98, 15.49], [-9.03, 11.98, 17.5], [-7.49, 13.49, 17.53], [-4.49, 7.48, 7.15], [-5.98, 5.99, 6.96], [-5.99, 5.98, 9.15], [-4.49, 7.48, 9.13], [-4.49, 7.48, 11.23], [-5.99, 5.98, 11.26], [-5.99, 5.98, 13.38], [-4.49, 7.48, 13.33], [-4.48, 7.47, 15.44], [-5.99, 5.98, 15.49], [-5.98, 5.98, 17.49], [-4.49, 7.47, 17.58], [-4.49, 10.47, 7.15], [-5.98, 8.98, 6.96], [-5.99, 8.98, 9.15], [-4.49, 10.47, 9.13], [-4.49, 10.47, 11.23], [-5.99, 8.98, 11.26], [-5.98, 8.98, 13.37], [-4.49, 10.47, 13.33], [-4.49, 10.48, 15.44], [-5.98, 8.97, 15.48], [-5.98, 8.96, 17.45], [-4.49, 10.47, 17.58], [-7.48, 7.48, 7.15], [-5.98, 11.97, 6.96], [-5.99, 11.97, 9.15], [-7.48, 7.48, 9.13], [-7.48, 7.48, 11.23], [-5.99, 11.97, 11.26], [-5.99, 11.97, 13.37], [-7.48, 7.48, 13.32], [-7.5, 7.47, 15.44], [-5.99, 11.97, 15.45], [-5.98, 11.95, 17.48], [-7.47, 7.47, 17.56], [-1.5, 4.49, 7.15], [-2.99, 2.99, 6.96], [-3.0, 2.99, 9.15], [-1.5, 4.49, 9.13], [-1.5, 4.49, 11.23], [-2.99, 2.99, 11.26], [-2.99, 2.99, 13.38], [-1.5, 4.49, 13.33], [-1.49, 4.5, 15.45], [-2.99, 2.99, 15.49], [-3.01, 2.99, 17.47], [-1.51, 4.5, 17.54], [-1.5, 7.48, 7.15], [-2.99, 5.99, 6.96], [-3.0, 5.98, 9.15], [-1.5, 7.48, 9.13], [-1.5, 7.48, 11.23], [-2.99, 5.98, 11.26], [-2.99, 5.99, 13.38], [-1.5, 7.48, 13.33], [-1.5, 7.48, 15.45], [-2.99, 5.98, 15.49], [-2.98, 5.97, 17.5], [-1.5, 7.47, 17.56], [-4.49, 4.49, 7.15], [-2.99, 8.98, 6.96], [-3.0, 8.98, 9.15], [-4.49, 4.49, 9.13], [-4.49, 4.49, 11.23], [-2.99, 8.98, 11.26], [-2.99, 8.98, 13.38], [-4.49, 4.49, 13.33], [-4.5, 4.48, 15.44], [-3.0, 8.97, 15.5], [-3.02, 8.98, 17.52], [-4.5, 4.47, 17.57], [-10.48, 10.47, 7.15], [-11.97, 8.98, 6.96], [2.99, 5.98, 9.15], [-10.48, 10.47, 9.13], [-10.48, 10.47, 11.23], [-8.98, 14.96, 11.26], [-0.0, 0.01, 13.38], [-10.48, 10.48, 13.33], [-10.48, 10.47, 15.46], [-11.97, 8.98, 15.51], [-11.94, 8.99, 17.55], [-10.47, 10.48, 17.58], [1.5, 4.49, 7.15], [0.0, 2.99, 6.96], [-0.0, 2.99, 9.15], [1.5, 4.49, 9.13], [1.49, 4.49, 11.23], [-0.0, 2.99, 11.26], [-0.0, 3.0, 13.38], [1.5, 4.49, 13.34], [1.5, 4.5, 15.46], [0.0, 3.0, 15.51], [-0.03, 3.03, 17.55], [1.5, 4.51, 17.58], [-1.5, 1.49, 7.15], [0.0, 5.99, 6.96], [-0.0, 5.98, 9.15], [-1.5, 1.49, 9.13], [-1.5, 1.5, 11.23], [-0.0, 5.98, 11.26], [0.0, 5.98, 13.38], [-1.5, 1.5, 13.33], [-1.48, 1.5, 15.45], [0.01, 6.0, 15.5], [0.04, 6.01, 17.51], [-1.48, 1.52, 17.56], [0.8, 3.4, 36.2], [-5.54, 11.59, 35.45], [-6.04, 4.54, 35.45], [-9.57, 9.78, 35.35], [-4.13, 3.64, 35.2], [-0.61, 4.06, 34.83], [0.27, 1.78, 34.33], [-7.47, 10.65, 34.2], [-4.48, 5.65, 33.78], [-6.72, 6.65, 33.03], [-9.82, 11.69, 33.0], [-2.39, 4.71, 32.66], [-8.19, 9.16, 32.31], [-0.77, 2.21, 31.98], [-5.35, 4.21, 31.94], [-4.59, 11.19, 31.19], [-3.11, 3.23, 30.78], [1.11, 3.15, 30.66], [-9.98, 9.84, 30.18], [-7.93, 7.22, 29.77], [-1.01, 4.11, 29.61], [-6.03, 6.33, 29.53], [-3.55, 5.26, 29.51], [0.59, 1.55, 28.81], [-8.23, 11.0, 27.15], [-5.58, 4.29, 26.46], [-3.12, 3.25, 26.42], [-5.13, 11.43, 26.35], [-1.2, 2.34, 26.18], [-9.64, 11.69, 25.79], [-8.75, 9.4, 25.3], [-6.01, 6.34, 25.18], [-1.55, 4.35, 24.77], [-3.77, 5.38, 23.99], [-6.84, 10.34, 24.01], [0.55, 3.36, 23.63], [-3.72, 10.83, 23.3], [-9.75, 9.82, 22.93], [-2.4, 2.92, 22.91], [-4.62, 3.93, 22.14], [-0.13, 1.86, 21.77], [-7.8, 10.9, 21.7], [-5.36, 11.41, 21.31], [-5.0, 5.96, 20.7], [-9.93, 11.79, 20.59], [-3.09, 5.09, 20.42], [-0.57, 3.85, 20.38], [-8.6, 9.19, 20.0], [2.3, 6.4, 36.2], [-7.04, 8.6, 35.45], [-4.55, 7.53, 35.45], [-8.08, 12.77, 35.35], [-2.64, 6.63, 35.2], [0.89, 7.05, 34.83], [1.77, 4.77, 34.33], [-8.97, 7.66, 34.2], [-2.99, 8.65, 33.78], [-5.22, 9.65, 33.03], [-11.32, 8.69, 33.0], [-0.9, 7.7, 32.66], [-6.69, 12.16, 32.31], [0.72, 5.21, 31.98], [-3.85, 7.21, 31.94], [-6.09, 8.2, 31.19], [-1.62, 6.22, 30.78], [2.61, 6.14, 30.66], [-8.48, 12.83, 30.18], [-6.44, 10.21, 29.77], [0.49, 7.1, 29.61], [-4.53, 9.32, 29.53], [-2.05, 8.25, 29.51], [2.09, 4.54, 28.81], [-9.73, 8.01, 27.15], [-4.08, 7.29, 26.46], [-1.62, 6.24, 26.42], [-6.62, 8.44, 26.35], [0.29, 5.33, 26.18], [-11.13, 8.69, 25.79], [-7.26, 12.39, 25.3], [-4.52, 9.33, 25.18], [-0.05, 7.35, 24.77], [-2.27, 8.36, 24.0], [-8.34, 7.33, 24.01], [2.05, 6.38, 23.63], [-5.23, 7.86, 23.28], [-8.35, 12.86, 23.04], [-0.92, 5.88, 22.91], [-3.13, 6.94, 22.14], [1.32, 4.86, 21.79], [-9.45, 7.63, 21.72], [-7.03, 8.5, 21.16], [-3.43, 8.95, 20.61], [-11.56, 8.7, 20.54], [-1.46, 7.99, 20.56], [0.84, 6.89, 20.5], [-6.7, 12.07, 19.84]], "largest_force_eV_per_A": 0.03}, "run_times": ["structure search with the learned potential PET-MAD and D3 (228 atoms): 262 s on 16 vCPUs (AMD EPYC).", "r²SCAN+rVV10 relaxation of a slab in our DFT code, 3 runs (96 to 228 atoms): 117 to 883 s each on 16 vCPUs (AMD EPYC).", "r²SCAN+rVV10 single point of a slab in our DFT code (228 atoms): 332 s on 60 vCPUs (AMD EPYC).", "r²SCAN+rVV10 single point of a slab in our DFT code, 2 runs (96 to 132 atoms): 76 to 297 s each on 16 vCPUs (AMD EPYC)."]}